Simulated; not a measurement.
{"material": "A free film of non-polar orthorhombic (Pbcn) Hf0.5Zr0.5O2 with (111) faces, 5 layers of cations thick, at its crystal's own lattice, with 1 × (HF taken up) on each face of the cell", "series": ["A free film of non-polar orthorhombic (Pbcn) Hf0.5Zr0.5O2 with (111) faces, 5 layers of cations thick, at its crystal's own lattice, with both faces ended alike. What changes is the ending.", "A free film of Hf0.5Zr0.5O2 with faces that come from the fluorite cube's {111}, 5 layers of cations thick, at its crystal's own lattice, with 1 × (HF taken up) on each face of the cell. What changes is the phase and its face.", "A free film of a compound in the phase non-polar orthorhombic (Pbcn) with (111) faces, 5 layers of cations thick, at its crystal's own lattice, with 1 × (HF taken up) on each face of the cell. What changes is the compound."], "method": "Plane-wave PAW DFT in VASP 6.6.1, with static nuclei and a 600 eV cutoff, on a neutral periodic film of Hf10Zr10O40F2H2 with 14 Å of vacuum and a dipole correction. It was cut from the crystal's r²SCAN+rVV10 structure (indexed on a cell of 4.949, 5.694 and 5.209 Å at 90.0°, 90.0° and 90.0°), with a face of 7.185 × 7.545 Å at 116.9°. Hf and Zr fill alternate planes, which cross the film. Energies are on a 1×2 k-mesh that is shifted off Γ. Levels are on a 2×2 one with Γ, which can miss a band's edge, and so are HSE06's energies, as differences from r²SCAN+rVV10's. One-shot HSE06 is HSE06's energy and levels on r²SCAN+rVV10's orbitals, without self-consistency. There is no vibrational energy, substrate or electrode. The learned potential PET-MAD, with an electrostatic term of ours, relaxed 846 arrangements of a face on 1 cut of the crystal, with the inside held, and then 48 whole films. It also relaxed 10 starts made from the forms that like films take at another thickness or strain, in a smaller cell or in a like compound, or from its own with Hf and Zr exchanged. With steps from PET-MAD, r²SCAN+rVV10 relaxed 4 structures, and this is the lowest that keeps the phase. The others ended +0.06, -0.88 and -1.32 eV from it. No larger cell was searched, and no other phase unless this film or a like one fell into it. Every atom was free, with no symmetry. The other functionals' values are single points on that structure and on its crystal's. By our own marks, a film keeps its phase if at most a twentieth of its middle layers' bonds break, as few are new, and as vectors they lie within 0.35 Å of the crystal's on average. A bond that moves by over 1.2 Å counts as broken.", "known_errors": ["We have no measured energy for this sort of ending.", "The crystals' ionisation energies in HSE06, one-shot or self-consistent, against 9 from photoemission on oxides and GaN: 7% off on average (our mark is 10%), and 3 are too large in size; the changes between them are 71% off (mark 50%), and 24 of 27 go the right way. This missed our marks.", "A search with twice the effort, from another seed, found a lower form, by over 0.02 J/m², in 3 of 34 films with an ending or moved ions that keep their phase. The largest gain was 0.09 J/m², or 8% of their mean surface energy.", "The records give the forms so found, but a film with no such start may have missed as much.", "With hydrogen on the faces, the levels depend on which of several nearly tied arrangements is lowest. In 33 of our first 94 watered films with several forms, those within 0.1 eV of each other differed by over 0.5 eV in the vacuum's step, and by up to 1.9 eV, or 30% of an ionisation energy.", "In PBEsol, Quantum ESPRESSO's energies for each area differ from VASP's by 1.1% on average, in 82 of our bare films.", "On average over the 306 of our bare Hf0.5Zr0.5O2 films that had both, one-shot HSE06 differs from self-consistent HSE06 by 0.2% in the energy for each area, +0.05 eV (+0.6%) in the ionisation energy and +0.13 eV (+2.4%) in the gap."], "doubts": ["Some of these results are doubtful; see the notes after them."], "thickness_at_the_crystal's_density_nm": 1.52, "r²SCAN+rVV10_phase": "Of the 42 bonds that its middle has as cut, it has broken 0, and it has made 0 new. As vectors they lie 0.03 Å from the crystal's. The coordination there is 5.8. So it keeps its phase. It is only metastable, as another film that was found lies 1.32 eV a cell (66 meV per cation) lower in r²SCAN+rVV10, at the same lattice. Of the 42 bonds that that one's middle has as cut, it has broken 0, and it has made 6 new. As vectors they lie 0.52 Å from the crystal's. The coordination there is 6.7. So it has left its phase, as it was cut. Of the compound's crystals that we calculated, each turned and strained to fit, the nearest to its middle is monoclinic (P2₁/c), with the atoms a root-mean-square 0.05 Å off, and the next is non-polar orthorhombic (Pbcn), at 0.42 Å.", "energies": {"about": "The film's energy over that of its crystal and the gases, for the area of its two faces, so it's their mean. The cell takes up 2 HF, as free molecules at 0 K.", "surface_energy_J_per_m2": {"r²SCAN+rVV10": 0.746, "r²SCAN": 0.569, "PBEsol": 0.524, "LDA": 0.621, "one-shot HSE06": 0.511, "spread_as_percent_of_the_main_value": 32}, "the_compound's_usual_phase": "monoclinic (P2₁/c)", "the_film's_energy_over_that_phase's_crystal_and_the_gases_meV_per_cation": {"r²SCAN+rVV10": 357.1, "r²SCAN": 279.3, "PBEsol": 304.4, "LDA": 381.8, "one-shot HSE06": 236.3}, "its_own_crystal's_part_of_that_meV_per_cation": {"r²SCAN+rVV10": 131.9, "r²SCAN": 107.4, "PBEsol": 146.2, "LDA": 194.4, "one-shot HSE06": 82.2}, "coverage": "2.07 × (HF taken up) per nm²", "energy_of_the_change_from_the_bare_film_eV": {"for": "each (HF taken up)", "r²SCAN+rVV10": -2.617, "r²SCAN": -2.512, "PBEsol": -2.344, "LDA": -2.663, "one-shot HSE06": -2.347, "methods_agree_on_the_sign": "yes"}}, "r²SCAN+rVV10_stress": {"about": "The film's stress beyond its crystal's, as the mean of its two faces. It's positive where a face would shrink, and x is along the cell's first axis.", "surface_stress_N_per_m": {"xx": 1.34, "yy": 1.51, "xy": -0.62}}, "levels_eV": {"the_top's_vacuum_over_the_bottom's": {"r²SCAN+rVV10": 0.1, "r²SCAN": 0.1, "PBEsol": 0.09, "LDA": 0.08}, "about_the_edges": "Against the vacuum beside each face. The film's own edges are its last filled and first empty levels, wherever in the film they lie. The crystal's edges are those of the bulk, placed by the mean potential at the middle layers' cations, so they leave out surface states and confinement.", "the_film's_own_edges": {"r²SCAN+rVV10": {"top": {"ionisation_energy": 7.67, "electron_affinity": 2.87}, "bottom": {"ionisation_energy": 7.58, "electron_affinity": 2.77}, "gap": 4.81}, "one-shot HSE06": {"top": {"ionisation_energy": 8.43, "electron_affinity": 2.4}, "bottom": {"ionisation_energy": 8.33, "electron_affinity": 2.3}, "gap": 6.03}}, "the_crystal's_edges": {"r²SCAN+rVV10": {"top": {"ionisation_energy": 8.05, "electron_affinity": 2.87}, "bottom": {"ionisation_energy": 7.95, "electron_affinity": 2.78}, "gap": 5.18}, "one-shot HSE06": {"top": {"ionisation_energy": 8.8, "electron_affinity": 2.41}, "bottom": {"ionisation_energy": 8.71, "electron_affinity": 2.32}, "gap": 6.39}}, "change_in_the_crystal's_ionisation_energy_from_the_bare_film_as_the_faces'_mean": {"r²SCAN+rVV10": 0.27, "one-shot HSE06": 0.27, "methods_agree_on_the_sign": "yes"}}, "r²SCAN+rVV10_structure": {"about": "Coordinations are Hoppe's effective ones, with their weighted bond lengths. An anion's charge is Bader's, with its hydrogens'. A face's anions are those down to 1.2 Å under its outer layer of cations.", "space_group_within_0.05_A": "P1", "its_cut_leaves_two_like_faces": true, "the_crystal": {"coordination": 5.8, "bond_A": 2.089, "bader_charge_e": 2.68, "anions": ["8 O on 3 cations at 2.10 Å, -1.34 e"]}, "layers_of_cations_from_the_top": {"coordination": [5.1, 5.8, 5.8, 5.8, 5.1], "bond_A": [2.059, 2.09, 2.088, 2.089, 2.061], "bader_charge_e": [2.65, 2.68, 2.68, 2.68, 2.65]}, "spacings_between_them_A": [3.037, 3.044, 3.042, 3.036], "their_changes_from_the_crystal's_percent": [0.0, 0.3, 0.2, 0.0], "each_face's_anions_and_any_foreign_ones_inside": {"top": ["1 F on 1 cation at 1.95 Å, -0.73 e", "2 O on 2 cations at 1.98 Å, -1.25 e", "4 O on 3 cations at 2.12 Å, -1.35 e", "1 OH on 2 cations at 2.15 Å, -0.67 e"], "bottom": ["1 F on 1 cation at 1.96 Å, -0.73 e", "2 O on 2 cations at 1.97 Å, -1.25 e", "4 O on 3 cations at 2.12 Å, -1.35 e", "1 OH on 2 cations at 2.15 Å, -0.67 e"]}, "cell_A": [[7.185, 0.0, 0.0], [-3.409, 6.73, 0.0], [0.0, 0.0, 29.7]], "fractional_positions": {"H": "0.5244 0.0212 0.7642; 0.8968 0.2842 0.2364", "F": "0.6586 0.8597 0.7634; 0.7624 0.4463 0.2358", "O": "0.4514 0.0832 0.7480; 0.0884 0.1129 0.7341; 0.8979 0.4150 0.7315; 0.4773 0.4730 0.7128; 0.2916 0.7069 0.7071; 0.8716 0.7570 0.6818; 0.7068 0.0693 0.6758; 0.3332 0.0998 0.6620; 0.1096 0.3591 0.6445; 0.7264 0.3896 0.6353; 0.5487 0.7005 0.6289; 0.1363 0.7526 0.6086; 0.9558 0.9875 0.5988; 0.5356 0.0431 0.5773; 0.3701 0.3532 0.5728; 0.9825 0.3793 0.5621; 0.7688 0.6429 0.5424; 0.3828 0.6694 0.5320; 0.2135 0.9815 0.5254; 0.7990 0.0350 0.5053; 0.6176 0.2699 0.4961; 0.1975 0.3261 0.4761; 0.0309 0.6339 0.4708; 0.6450 0.6631 0.4587; 0.4310 0.9270 0.4391; 0.0430 0.9494 0.4299; 0.8764 0.2655 0.4241; 0.4614 0.3181 0.4025; 0.2807 0.5522 0.3925; 0.8623 0.6083 0.3721; 0.6862 0.9144 0.3675; 0.3037 0.9476 0.3573; 0.0797 0.2046 0.3396; 0.7066 0.2351 0.3268; 0.5410 0.5552 0.3191; 0.1237 0.5993 0.2952; 0.9398 0.8324 0.2875; 0.5120 0.8951 0.2696; 0.3316 0.1952 0.2695; 0.9673 0.2248 0.2543", "Zr": "0.1440 0.3783 0.7114; 0.1631 0.9102 0.7090; 0.8107 0.1615 0.6114; 0.8134 0.6662 0.6109; 0.4800 0.4490 0.5078; 0.4777 0.9473 0.5067; 0.1403 0.2299 0.4069; 0.1393 0.7274 0.4057; 0.7782 0.9949 0.3003; 0.8046 0.5156 0.2998", "Hf": "0.6280 0.3022 0.7013; 0.6033 0.7823 0.7003; 0.2694 0.5694 0.5959; 0.2709 0.0691 0.5947; 0.9325 0.3516 0.4948; 0.9309 0.8504 0.4938; 0.6002 0.1377 0.3904; 0.5978 0.6337 0.3904; 0.2465 0.3921 0.2933; 0.2636 0.9252 0.2912"}}, "notes_on_the_results": {"doubts": ["Any faces with which it leaves its phase are passed over, so its faces needn't be those that it has at other thicknesses.", "The bare film that its change counts from is only metastable, 0.29 J/m² over one that has left the phase, in r²SCAN+rVV10.", "No barrier towards the lower film was calculated, so this one may only rest on a shoulder on the way there."]}, "run_times": ["a crystal's r²SCAN+rVV10 relaxation in VASP, with steps from PET-MAD, 5 runs (12 to 24 atoms): 246 to 776 s each on 16 vCPUs (AMD EPYC, Intel Xeon).", "a search of the faces with the learned potential PET-MAD, 5 runs (60 to 64 atoms): 283 to 562 s each on 16 vCPUs (AMD EPYC, Intel Xeon).", "a film's r²SCAN+rVV10 relaxation in VASP, with steps from PET-MAD, 13 runs (60 to 64 atoms): 413 to 2,339 s each on 16 vCPUs (AMD EPYC, Intel Xeon).", "relaxations with the learned potential PET-MAD, 5 runs (60 to 64 atoms): 40 to 135 s each on 8 vCPUs (AMD EPYC, Intel Xeon).", "a film's single points in VASP, in r²SCAN+rVV10, r²SCAN, PBEsol and the LDA, with Bader's charges by critic2, 2 runs (60 to 64 atoms): 1,195 to 1,207 s each on 16 vCPUs (AMD EPYC, Intel Xeon).", "a film's one-shot HSE06 single point in VASP, after one in r²SCAN+rVV10 (64 atoms): 868 s on 32 vCPUs (AMD EPYC).", "a crystal's single points in VASP, in r²SCAN+rVV10, r²SCAN, PBEsol and the LDA, with Bader's charges by critic2 (12 atoms): 237 s on 8 vCPUs (AMD EPYC).", "a crystal's one-shot HSE06 single point in VASP, after one in r²SCAN+rVV10, 3 runs (12 atoms): 189 to 350 s each on 8 vCPUs (AMD EPYC).", "a crystal's single points in VASP, in r²SCAN+rVV10, r²SCAN, PBEsol and the LDA, with Bader's charges by critic2, 2 runs (12 atoms): 199 to 322 s each on 16 vCPUs (AMD EPYC, Intel Xeon).", "a film's one-shot HSE06 single point in VASP, after one in r²SCAN+rVV10 (60 atoms): 1,715 s on 16 vCPUs (AMD EPYC).", "a molecule's r²SCAN+rVV10 relaxation in VASP, and its single points in the other functionals (2 atoms): 496 s on 16 vCPUs (AMD EPYC)."]}